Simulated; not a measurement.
{"formula": "FeSn(PO4)2", "space_group": "P2_1/m", "property": "surface energy and band edges", "of": {"face": "(1 0 -1)", "termination": "2 O, with SnO at 0.52 Å beneath it as cut"}, "method": {"name": "r²SCAN+U (U = 2.5 eV on Fe) on a slab, with HSE06 for the band edges that are marked so", "program": "dft", "known_error": "Magnets with a gap are untested, and on ten faces of other crystals ionisation energies were on average 0.8 eV too low in r²SCAN and 0.4 eV off in HSE06, and up to 1.7 and 1.1 too low. No slab in those tests had a U."}, "notes": ["The slab was started in the crystal's magnetic order, and no other was tried at the face.", "The band edges are the crystal's own, and leave out the face's states in the gap.", "The moments are sizes, for each element's outermost atoms, however deep those lie. Each is within a sphere whose radius is about 0.4 of its atom's shortest bond, so a change in that bond at the face changes the value by that alone.", "The cut breaks 6.1 Fe–O (2.32 Å) and 3.1 Sn–O (1.99 Å) bonds per nm², for the two new faces together.", "In the slab's middle, the orbitals that have a U started from the crystal's own filling. Near its faces they went on from a thinner slab's, which had started from that too. The free atoms were slightly shaken. The outer ions' other fillings weren't searched, and one may lie lower.", "The slab is bare and stoichiometric. A learned potential (PET-OMat) chose its cut and starting positions, from which r²SCAN+U relaxed it, with its middle held. A reconstruction may have been missed.", "The values leave out spin–orbit coupling.", "The remaining notes are on the crystal's structure and ground state.", "In our tests on oxides, the gap in r²SCAN with a U missed measured ones by 0.5 eV on average, and was about as often too wide as too narrow.", "r²SCAN+U can choose the wrong magnetic order, or give one to a crystal that really has none."], "caution": "Some of these results are doubtful; see the notes after them.", "structure": {"cell": {"a": 4.945, "b": 5.937, "c": 9.886, "beta": 91.1}, "sites": [["Fe", "2e", 0.0696, 0.25, 0.2262], ["Sn", "2e", 0.4319, 0.25, 0.7233], ["P", "2e", 0.6102, 0.25, 0.4117], ["P", "2e", 0.865, 0.25, 0.9091], ["O", "2e", 0.1643, 0.25, 0.8717], ["O", "2e", 0.3093, 0.25, 0.3898], ["O", "2e", 0.6823, 0.25, 0.5637], ["O", "2e", 0.8418, 0.25, 0.0598], ["O", "4f", 0.2911, 0.5503, 0.1618], ["O", "4f", 0.2476, 0.5443, 0.6567]], "relaxed_in": "r²SCAN+U (U = 2.5 eV on Fe)", "starting_structure": "a calculated one from the Materials Project", "slab": {"atoms": 240, "thickness_A": 22.3, "surface_cell": {"a": 11.87, "b": 12.47, "gamma": 118.4}}}, "values": {"surface_energy_J_per_m2": 0.69, "ionisation_energy_eV": 6.29, "electron_affinity_eV": 4.6, "ionisation_energy_hse06_eV": 6.54, "electron_affinity_hse06_eV": 4.29, "gap_at_face_eV": 0.87, "empty_surface_states_below_conduction_bottom_eV": 0.82, "tensile_surface_stress_averaged_over_directions_N_per_m": 0.2, "outer_atoms_move_out_from_slab_middle_A": {"O": -0.03}, "moment_within_spheres_of_topmost_atoms_μB": {"Fe": 3.38}, "their_moment_within_spheres_in_the_crystal_μB": {"Fe": 3.4}}, "ground_state": {"method": "r²SCAN+U", "program": "dft", "energy_above_hull_meV_per_atom": 29, "magnetic_order": "antiferromagnetic"}, "notes_on_the_results": {"notes": ["Those differ slightly, which adds to the error of any difference between the runs, and can by itself fail a check.", "In HSE06 the crystal and the slab may have their open shells in different states, so its band edges are less sure."]}, "run_times": {"this_property": ["The learned potential PET-OMat, first guess at the structure, which DFT may not use (48 atoms): 16 s on 4 vCPUs (AMD EPYC).", "The learned potential PET-OMat, screening and relaxations of candidate slabs, 5 runs: from 12 s (at most 96 atoms) to 26 min (at most 200 atoms, 10 faces) on 16 vCPUs (AMD EPYC), summing to 41 min.", "r²SCAN+U relaxation in a fixed cell, 9 runs (spin-polarised): from 84 s (48 atoms, 24 k-points, 6 steps) to 30 min (240 atoms, 4 k-points, cell with vacuum, 6 steps) on 16 vCPUs (Intel Xeon), summing to 89 min.", "r²SCAN+U single point, 13 runs (spin-polarised): from 27 s (48 atoms, 24 k-points) to 9.1 min (144 atoms, 9 k-points, cell with vacuum) on 16 vCPUs, summing to 40 min.", "r²SCAN+U single point with band energies, 4 runs (spin-polarised): from 23 s (48 atoms, 18 k-points, bands at 1 k-point) to 42 min (240 atoms, 9 k-points, bands at 14 k-points, cell with vacuum) on 16 vCPUs (Intel Xeon), summing to 66 min.", "HSE06 single point (48 atoms, 18 k-points, spin-polarised): 90 s on 32 vCPUs (Intel Xeon).", "HSE06 single point, 3 runs (4 k-points, spin-polarised, cell with vacuum): from 91 min (96 atoms) to 9.5 h (144 atoms) on 32 vCPUs, summing to 20 h.", "r²SCAN+U relaxation in a fixed cell, with its SCF unconverged (96 atoms, 9 k-points, spin-polarised, cell with vacuum, 2 steps): 82 min on 16 vCPUs (Intel Xeon).", "r²SCAN+U relaxation in a fixed cell (96 atoms, 9 k-points, spin-polarised, cell with vacuum, 6 steps): 95 min on 32 vCPUs (Intel Xeon).", "HSE06 single point, with its SCF unconverged (144 atoms, 4 k-points, spin-polarised, cell with vacuum): 82 min on 32 vCPUs (Intel Xeon).", "Together these used 832 vCPU-hours.", "These runs were for 3 cuts of its faces together."]}}